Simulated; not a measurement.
{"formula": "Fr2KGa9", "space_group": "I-4m2", "property": "relaxed structure and formation energy", "method": {"name": "r²SCAN", "program": "dft", "known_error": "On alloys and other crystals with few anions or none in our tests, it missed measured formation enthalpies by 0.05 eV per atom and volumes by 1.5% on average."}, "notes": ["A learned potential took the relaxation's first steps, and DFT finished it. No distortion of lower symmetry was looked for, except any that an order of spins or orbitals brings, so the crystal may be unstable against one.", "The values with spin–orbit coupling rest on a further run, with no atom moved. All the others leave it out.", "The hull is built from a list of measured and predicted phases of these elements, in the same method. Most of those were relaxed by a learned potential and then loosely by DFT, which in a few left the potential's cell as it was.", "A label such as Ga1 counts that element's sites, in the structure's order.", "Our list of phases has no other structure of this formula, so none was compared.", "Nearly all the compounds of Fr from which the hull is built are copies of like elements' compounds, so a missing competing phase is likelier than usual.", "Francium has no stable isotope, so this crystal is radioactive."], "caution": "Some of these results are doubtful; see the notes after them.", "values": {"formation_energy_eV_per_atom": -0.187, "energy_above_hull_meV_per_atom": 0, "band_gap_eV": 0.34, "gap_is_direct": false, "least_direct_gap_eV": 0.53, "density_g_per_cm3": 5.96, "volume_Å3_per_atom": 25.85, "magnetic_order": "none", "formation_energy_with_spin_orbit_eV_per_atom": -0.191, "band_gap_with_spin_orbit_eV": 0.33, "least_direct_gap_with_spin_orbit_eV": 0.51, "dimensions_of_bonding": 3, "is_polar": false, "nearest_neighbours_Å": {"Ga–Ga": 2.46, "K–Ga": 3.62, "Fr–K": 3.72}, "neighbours": {"Fr": "2 K at 3.72 Å, 12 Ga (2 at 3.72, 2 at 3.75 and 8 at 3.78 Å) and 1 Fr at 3.75 Å", "K": "12 Ga (4 at 3.62 and 8 at 3.82 Å) and 4 Fr at 3.72 Å", "Ga1": "4 Ga at 2.58 Å and 4 Fr at 3.72 Å", "Ga2": "5 Ga (1 at 2.46, 2 at 2.58 and 2 at 2.82 Å), 3 Fr (1 at 3.75 and 2 at 3.78 Å) and 2 K at 3.82 Å", "Ga3": "6 Ga at 2.58 to 2.82 Å, 1 K at 3.62 Å and 2 Fr at 3.78 Å [1 more Ga at 3.74 Å]"}, "lowest_mixture_of_other_formulas": [{"formula": "FrGa3", "space_group": "I-4m2", "share_of_atoms": 0.667, "formation_energy_eV_per_atom": -0.165, "structure_is_by_analogy": true}, {"formula": "KGa3", "space_group": "I-4m2", "share_of_atoms": 0.333, "formation_energy_eV_per_atom": -0.23, "structure_is_from": "the Materials Project"}], "energy_above_that_mixture_meV_per_atom": 0}, "structure": {"cell": {"a": 6.422, "c": 15.047}, "sites": [["Fr", "4e", 0, 0, 0.1248], ["K", "2c", 0, 0.5, 0.25], ["Ga", "2d", 0, 0.5, 0.75], ["Ga", "8i", 0.1917, 0, 0.3604], ["Ga", "8i", 0.2914, 0, 0.5262]], "relaxed_in": "r²SCAN", "before_relaxation": {"source": "a guess, made by putting other elements into another crystal's structure, with its cell estimated from like compounds, by learned potentials and a fit to DFT's volumes", "space_group": "I-4m2", "cell": {"a": 6.434, "c": 15.018}, "sites": [["Fr", "4e", 0, 0, 0.1232], ["K", "2c", 0, 0.5, 0.25], ["Ga", "2d", 0, 0.5, 0.75], ["Ga", "8i", 0.1937, 0, 0.3613], ["Ga", "8i", 0.2896, 0, 0.5298]]}}, "notes_on_the_results": {"notes": ["With a gap as narrow as this crystal's, r²SCAN can put the wrong valley lowest, as it does in Ge.", "The formation energy is relative to bcc Fr (a calculated form, as the solid has never been made), bcc K and α-Ga.", "The relaxed crystal is itself among the listed phases, one built by analogy with a form of Cs₂KGa₉.", "No moments survive from a start with parallel spins.", "The band gap is indirect, from a point near k = (0.36, 0.36, 0) to a point near k = (0.38, 0.38, 1). At their nearest, the two edges' k-points lie 0.26 Å⁻¹ apart. The least direct gap lies at a point near k = (0.37, 0.37, 1). Here k is in the reciprocal axes of the conventional cell.", "In r²SCAN, a gap as narrow as this crystal's is often half the real one, or less."]}, "run_times": {"relaxation_and_ground_state": ["The learned potential PET-MAD, first guess at the structure, which DFT may not use (12 atoms): 11 s on 4 vCPUs (Intel Xeon).", "r²SCAN single point, 3 runs (12 atoms): from 30 s (36 k-points) to 65 s (32 k-points, spin-polarised) on 4 vCPUs (Intel Xeon), summing to 2.5 min.", "r²SCAN relaxation (12 atoms, 75 k-points, 5 steps): 3.1 min on 4 vCPUs (Intel Xeon).", "r²SCAN single point with band energies, 2 runs (12 atoms, 75 k-points): 25 s (bands at 66 k-points) and 30 s (bands at 62 k-points) on 16 vCPUs (Intel Xeon).", "r²SCAN single point with band energies, 2 runs (12 atoms, 75 k-points): 56 s (bands at 9 k-points) and 1.9 min (bands at 43 k-points) on 4 vCPUs (Intel Xeon).", "r²SCAN+SOC single point with band energies (12 atoms, 36 k-points, bands at 11 k-points): 2.4 min on 16 vCPUs (Intel Xeon).", "Together these used 87 vCPU-minutes."]}}